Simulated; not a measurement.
{"formula": "NbVPd", "space_group": "P-1", "property": "relaxed structure and formation energy", "method": {"name": "r²SCAN", "program": "dft", "known_error": "On alloys and other crystals with few anions or none in our tests, it missed measured formation enthalpies by 0.05 eV per atom and volumes by 1.5% on average. Its competing phases and elements may have used any of our builds. Put on one zero, their energies agreed within 0.13 meV per atom in nine of ten, but about one magnetic run in fifty ended in another state."}, "notes": ["A learned potential took the relaxation's first steps, and DFT finished it. No distortion of lower symmetry was looked for, except any that an order of spins or orbitals brings, so the crystal may be unstable against one.", "The hull is built from a list of measured and predicted phases of these elements, in the same method. Most of those were relaxed by a learned potential and then loosely by DFT, which in a few left the potential's cell as it was.", "In our tests the cohesive energies of 22 transition metals missed by 0.4 eV per atom on average, and a compound carries its elements' errors in proportion.", "The states at the Fermi level are averaged over about 0.1 eV.", "The formation energy is relative to bcc Nb, bcc V and fcc Pd (ferromagnetic in r²SCAN, unlike the real metal; the moments lower that metal by about 10 meV per Pd atom)."], "values": {"formation_energy_eV_per_atom": -0.171, "energy_above_hull_meV_per_atom": 79, "cohesive_energy_eV_per_atom": 5.24, "band_gap_eV": 0.0, "states_at_fermi_level_per_eV_per_atom": 0.87, "unenhanced_sommerfeld_coefficient_mJ_per_K2_per_mol_of_atoms": 2.05, "density_g_per_cm3": 9.04, "volume_Å3_per_atom": 15.32, "magnetic_order": "none", "dimensions_of_bonding": 3, "is_polar": false, "nearest_neighbours_Å": {"V–V": 2.51, "Pd–Pd": 2.65, "Nb–V": 2.68}, "neighbours": {"Nb": "5 V at 2.68 to 3.29 Å, 4 Nb (2 at 2.73, 1 at 2.88 and 1 at 3.07 Å) and 4 Pd at 2.77 to 2.91 Å", "V": "4 V (1 at 2.51, 2 at 2.73 and 1 at 2.91 Å), 4 Pd (2 at 2.67 to 2.70 and 2 at 3.03 to 3.23 Å) and 5 Nb at 2.68 to 3.29 Å", "Pd": "5 Pd at 2.65 to 3.05 Å, 3 V (1 at 2.67, 1 at 2.70 and 1 at 3.03 Å) and 4 Nb at 2.77 to 2.91 Å"}, "lowest_mixture_of_other_formulas": [{"formula": "NbPd2", "space_group": "Immm", "share_of_atoms": 0.5, "formation_energy_eV_per_atom": -0.436, "structure_is_from": "the Materials Project"}, {"formula": "NbV2", "space_group": "P6_3/mmc", "share_of_atoms": 0.5, "formation_energy_eV_per_atom": -0.063, "structure_is_by_analogy": true}], "energy_above_that_mixture_meV_per_atom": 79}, "structure": {"cell": {"a": 2.735, "b": 5.417, "c": 6.589, "alpha": 98.16, "beta": 100.23, "gamma": 102.99}, "sites": [["Nb", "2i", 0.1748, 0.0873, 0.3223], ["V", "2i", 0.1476, 0.5821, 0.3468], ["Pd", "2i", 0.4346, 0.7358, 0.0088]], "relaxed_in": "r²SCAN", "before_relaxation": {"source": "a calculated one from the Alexandria database", "space_group": "P-1", "cell": {"a": 2.757, "b": 5.45, "c": 6.641, "alpha": 97.78, "beta": 100.92, "gamma": 102.59}, "sites": [["Nb", "2i", 0.18, 0.0899, 0.3227], ["V", "2i", 0.1386, 0.5825, 0.3473], ["Pd", "2i", 0.4335, 0.737, 0.0126]]}}, "notes_on_the_results": {"notes": ["Another structure of this formula, one built by analogy with a form of NbVNi, in space group Amm2, lies 16 meV per atom above the crystal.", "No lower state came from starting with parallel or opposed spins."]}, "run_times": {"relaxation_and_ground_state": ["The learned potential PET-OMat, first guess at the structure, which DFT may not use (6 atoms): 12 s on 4 vCPUs (AMD EPYC).", "r²SCAN single point, 4 runs (6 atoms): from 14 s (108 k-points, spin-polarised) to 16 s (420 k-points, light settings) on 4 vCPUs (Intel Xeon), summing to 62 s.", "r²SCAN single point, 14 runs: from 11 s (6 atoms, 390 k-points, spin-polarised, light settings) to 34 s (12 atoms, 216 k-points, spin-polarised, light settings) on 16 vCPUs (AMD EPYC), summing to 3.9 min.", "r²SCAN relaxation (6 atoms, 462 k-points, 7 steps): 16 s on 16 vCPUs (AMD EPYC).", "r²SCAN single point with band energies (6 atoms, 504 k-points, bands at 1,156 k-points): 14 s on 16 vCPUs (AMD EPYC).", "Together these used 75 vCPU-minutes."]}}